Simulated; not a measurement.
{"formula": "HfV6Sn6", "space_group": "P6/mmm", "property": "magnetic moments under pressure", "method": {"name": "r²SCAN, from cells of slightly less and more volume with the shape and atoms relaxed, at 0 K", "program": "dft", "known_error": "In our tests of r²SCAN on three strongly magnetic metals, the net moment's fall with pressure was within 12% of the measured one in two of them, but three times too small in YFe₂, and in 29 crystals whose d ln m/d ln V was 1 or more, another meta-GGA found no magnetic order in half, and typically differed by a factor of two in the rest."}, "notes": ["The values leave out spin–orbit coupling."], "caution": "The crystal's structure or ground state is in some doubt; see the notes after the results.", "values": {"log_moment_slope_with_log_volume": 5.41, "hydrostatic_bulk_modulus_GPa": 113}, "structure": {"cell": {"a": 5.451, "c": 9.178}, "sites": [["Hf", "1a", 0, 0, 0], ["V", "6i", 0.5, 0, 0.2463], ["Sn", "2c", "1/3", "2/3", 0], ["Sn", "2d", "1/3", "2/3", 0.5], ["Sn", "2e", 0, 0, 0.328]], "relaxed_in": "r²SCAN", "starting_structure": "a guess, made by putting other elements into another crystal's structure, and relaxing or resizing it with learned potentials"}, "ground_state": {"method": "r²SCAN", "program": "dft", "energy_above_hull_meV_per_atom": 0, "magnetic_order": "ferrimagnetic", "kind_of_order_is_decided_in_this_method": false}, "notes_on_the_results": {"notes": ["With 2% less and more volume (steps of 0.02 in ln V), and the shape and atoms relaxed, in the same magnetic order, the pressure changes by +2.39 and −2.12 GPa, which is a bulk modulus of 113 GPa. Each 1% of volume changes a by 0.35% and c by 0.31%.", "The integral of the spin density's size, which is 0.55 μB per atom, changes by −10.56% when squeezed and by +11.07% when stretched, so d ln m/d ln V is 5.41. The net moment changes by −0.125 and +0.151 μB per formula unit.", "The remaining notes are on the crystal's structure and ground state.", "The magnetic order is undecided, since the lowest states are too close to rank with confidence. Only some starts reach its moments, and DFT often gives such a metal moments that the real one lacks, so this one's may not be real.", "In its magnetic order, a distortion strains the crystal by up to 0.2%, which is averaged out in the structure that is given."]}, "run_times": {"this_property": ["r²SCAN relaxation in a fixed cell, 6 runs (13 atoms, 384 k-points, spin-polarised): from 42 s (2 steps) to 1.7 min (3 steps) on 16 vCPUs (Intel Xeon), summing to 7.3 min."]}}